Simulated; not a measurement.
{"molecule": "FeBr2(CO)4", "what": "How dibromotetracarbonyliron ionises, takes up an electron and breaks into ions, in the gas", "formula": "C4Br2FeO4", "ligands": {"CO": "carbonyl"}, "about": "Each species is calculated as one molecule in vacuum, in its lowest form found. Molecules are chosen to fill series, and some have never been made.", "series": ["The ions of MBr2(CO)4, in the gas", "The ions of Fe(CO)4X2, in the gas", "The ions of FeBrₙ(CO)4, in the gas", "The ions of FeBr2(CO)ₙ, in the gas", "Ions by the loss of Br from MBr2(CO)4, in the gas", "Ions by the loss of X from Fe(CO)4X2, in the gas", "Ions by the loss of Br from FeBr2(CO)ₙ, in the gas", "Ions by the loss of CO from MBr2(CO)4, in the gas", "Ions by the loss of CO from Fe(CO)4X2, in the gas", "Ions by the loss of CO from FeBrₙ(CO)4, in the gas", "Ions by the loss of CO from FeBr2(CO)ₙ, in the gas"], "method": {"program": "PySCF 2.15.1, with density fitting. Our own code converges most of its orbitals, by direct minimisation, moves the atoms, and does some of its sums in a faster order.", "structures": "Relaxed in ωB97X-D3(BJ) and def2-TZVP (def2-SVP on C and H past 12 atoms), with core potentials beyond Kr, and with diffuse s and p functions for an anion. Differences of its forces gave the harmonic vibrations. Hirshfeld's charges and spins rest on spherical, spin-restricted Hartree–Fock atoms in their ground configurations, with fractional fillings.", "search": "A neutral's shapes, conformers and spins were searched with the learned potential OrbMol-v2, and then with DFT. Each ion was relaxed in its likely spins, first in def2-SVP, from the neutral's structure, from forms that the potential proposed and, with up to 8 atoms, from stretched and bent ones. It's the lowest form that any start reached, even if its bonds changed. Other isomers weren't searched for, and may lie lower. For FeBr2(CO)4⁺ and FeBr2(CO)4⁻, a low form with other bonds that the search had passed over was then tried in ωB97M-V. Whatever its spin, such a further form is given only if, with the shared terms, it's over 0.05 eV below the first in ωB97M-V, and below it in another functional too.", "energies": "Differences of single points on those structures, with all electrons and scalar relativity (X2C), in x2c-TZVPPall with diffuse s, p and d functions (on H, x2c-TZVPall with a diffuse s). Each electronic state is the lowest found in ωB97X-D3(BJ), and the other methods start from it. Open shells are unrestricted, and so is a singlet where that was found to lower it. The main method is ωB97M-V, whose VV10 term is added after convergence, and B2GP-PLYP is a double hybrid. Each species has the spin that is lowest in ωB97M-V, unless all three other functionals put another lower. PBE0, and r²SCAN more so, tend to spread a hole or an extra electron too widely, which makes such ions too stable. An anion counts only if it holds its electron, in ωB97M-V and at its own structure, since the energy of one that doesn't depends on the basis.", "shared_terms": "Every method's value includes the same spin–orbit shift, from two-component X2C with Boettger's screening, in a split-valence basis, with 30% exact and 70% non-collinear Slater exchange, whose spin part is scaled where a transition metal's spin would otherwise change. In tests that scaling itself lowered a state by up to 0.14 eV (2% of an ionisation energy), and which states had it isn't recorded. The shift can also miss much of a degenerate level's lowering, which matters most in small radicals of heavy metals. Adiabatic values and thresholds are for 0 K, with the same unscaled zero-point energies. Vertical ones have none. An affinity is positive where the anion lies below the neutral.", "neutrals_whose_search_was_refined_in_PBE0-D3(BJ)_in_dft": ["CO"]}, "checks_against_measurements": ["On 24 measured vertical ionisation energies of transition metals' compounds (d⁰ and d¹⁰ halides and oxides, metallocenes and two carbonyls), ωB97M-V is off by a mean of 0.22 eV (2.3%), which passes the limit of 5% that was set beforehand, as do its trends. It had no case like this one, so this counts as unchecked.", "On 23 measured adiabatic ionisation energies of transition metals' compounds (small oxides, carbonyls, Cp compounds and three monofluorides), ωB97M-V is off by a mean of 0.22 eV (2.9%), which passes the limit of 5% that was set beforehand, as do its trends. It had no case like this one, so this counts as unchecked.", "On 36 measured adiabatic electron affinities of transition metals' compounds (mostly oxides and carbonyls, with only two halides), ωB97M-V is off by a mean of 0.20 eV (9.8%), which passes the limit of 12% that was set beforehand, as do its trends. It had no case like this one, so this counts as unchecked.", "On 14 measured vertical detachment energies (two thirds of them of metal halides' closed-shell anions), ωB97M-V is off by a mean of 0.13 eV (2.7%), but that is too few to judge. It gave no value for 1 more. Its mean signed error is -2.0%, and its largest is 0.22 eV. Its differences between related molecules are 17% off, and 5 of the 5 that are clearly not zero have the right sign. The other methods' mean errors are PBE0-D3(BJ) 11.1% on 14, r²SCAN-D4 15.0% on 14, B2GP-PLYP-D3(BJ) 5.4% on 14, CCSD(T) 1.2% on 14.", "On 16 measured thresholds of dissociative ionisation (of halomethanes, three hydrides and three carbonyls), ωB97M-V is off by a mean of 0.25 eV (2.1%), which passes the limit of 3% that was set beforehand, as do its trends. It had no case like this one, so this counts as unchecked.", "Vertical affinities and the other thresholds have no check of their own."], "check_of_the_search": "120 of these molecules, of up to 25 atoms, were drawn at random and calculated again from other starts, with twice the search. Of 63 main-group ones, 59 kept their ionisation energies and adiabatic affinity within 0.05 eV (about 0.5% of an ionisation energy), and in 1 a value changed by over 0.2 eV or only one search found the ion. Of 57 with a transition metal, 54 kept their ionisation energies and adiabatic affinity within 0.05 eV (about 0.5% of an ionisation energy), and in none a value changed by over 0.2 eV or only one search found the ion.", "check_in_a_second_code": "Psi4 1.11 repeated ωB97M-V's single points for 56 small molecules drawn at random, from its own first guess and with no search for the electronic state. Of 99 adiabatic ionisation energies and affinities, 88 agree within 0.02 eV (about 0.2% of an ionisation energy, or 1% of an affinity), and 9 differ by over 0.1 eV. In 8 of those Psi4's total energies are the higher, as they would be if it stopped in a higher state. The median difference is 0.3 meV. ", "doubts": ["Some of these results are doubtful; see the notes after them."], "ionisation": {"vertical_ionisation_energy": {"eV": {"ωB97M-V": 9.07, "PBE0-D3(BJ)": 8.76, "r²SCAN-D4": 8.62, "B2GP-PLYP-D3(BJ)": 8.9}, "agreement": "They agree on its sign, and span 0.45 eV (5% of ωB97M-V's).", "of_which_eV": {"spin–orbit": -0.09}}, "adiabatic_ionisation_energy": {"eV": {"ωB97M-V": 8.71, "PBE0-D3(BJ)": 8.62, "r²SCAN-D4": 8.64, "B2GP-PLYP-D3(BJ)": 8.74}, "agreement": "They agree on its sign, and span 0.12 eV (1% of ωB97M-V's).", "of_which_eV": {"zero-point": 0.01, "spin–orbit": -0.02}}, "the_ion's_relaxation_from_the_neutral's_structure_in_ωB97M-V_eV": -0.43, "the_orbital_that_is_emptied_in_ωB97M-V": {"percent_on": {"Fe 3d": 72, "Br 4p": 26}, "rms_radius_Å": 1.6, "without_that_electron_it_is_a": "doublet"}}, "attachment": {"vertical_electron_affinity": {"eV": {"ωB97M-V": 1.52, "PBE0-D3(BJ)": 1.77, "r²SCAN-D4": 1.72, "B2GP-PLYP-D3(BJ)": 1.9}, "agreement": "They agree on its sign, and span 0.38 eV (25% of ωB97M-V's).", "of_which_eV": {"spin–orbit": 0.0}}, "adiabatic_electron_affinity": {"eV": {"ωB97M-V": 2.22, "PBE0-D3(BJ)": 2.49, "r²SCAN-D4": 2.53, "B2GP-PLYP-D3(BJ)": 2.72}, "agreement": "They agree on its sign, and span 0.50 eV (23% of ωB97M-V's).", "of_which_eV": {"zero-point": 0.04, "spin–orbit": 0.0}}, "anion's_vertical_detachment_energy": {"eV": {"ωB97M-V": 3.22, "PBE0-D3(BJ)": 3.38, "r²SCAN-D4": 3.26, "B2GP-PLYP-D3(BJ)": 3.73}, "agreement": "They agree on its sign, and span 0.51 eV (16% of ωB97M-V's).", "of_which_eV": {"spin–orbit": -0.01}}, "the_ion's_relaxation_from_the_neutral's_structure_in_ωB97M-V_eV": -0.66, "the_extra_electron's_orbital_in_the_relaxed_anion_in_ωB97M-V": {"percent_on": {"Fe 3d": 66, "Br 4p": 26}, "rms_radius_Å": 1.8, "without_that_electron_it_is_a": "singlet"}}, "breaking": {"a_threshold_is": "The least energy that an electron has to bring, for two parts at rest in their lowest forms. An ion can appear later than that, since no barrier or rate of breaking is calculated, and attachment happens only at the molecule's resonances, which aren't calculated either. A negative threshold means that the step gives out energy. To break a bond into neutrals or an ion pair, an electron usually has to excite the molecule first, which can take several eV more than the energy given. Only the breaks that are listed were calculated, and another, such as one within a ligand or the loss of H2 or HX, may need less.", "breaks": [{"parts": [{"species": "FeBr(CO)4", "name": "bromotetracarbonyliron", "spins": {"FeBr(CO)4": "doublet", "FeBr(CO)4⁺": "singlet", "FeBr(CO)4⁻": "singlet"}, "in_ωB97M-V_eV": {"adiabatic ionisation energy": 7.91, "adiabatic electron affinity": 2.33}}, {"species": "Br", "name": "bromine atom", "spins": {"Br": "doublet", "Br⁺": "triplet", "Br⁻": "singlet"}, "in_ωB97M-V_eV": {"adiabatic ionisation energy": 11.71, "adiabatic electron affinity": 3.23}}], "thresholds": [{"bond dissociation energy at 0 K": "FeBr2(CO)4 → FeBr(CO)4 + Br", "eV": {"ωB97M-V": 2.21, "PBE0-D3(BJ)": 1.99, "r²SCAN-D4": 1.94, "B2GP-PLYP-D3(BJ)": 1.33}, "agreement": "They agree on its sign, and span 0.88 eV (40% of ωB97M-V's).", "of_which_eV": {"zero-point": -0.06, "spin–orbit": -0.15}}, {"dissociative ionisation": "e⁻ + FeBr2(CO)4 → FeBr(CO)4⁺ + Br + 2 e⁻", "eV": {"ωB97M-V": 10.13, "PBE0-D3(BJ)": 10.19, "r²SCAN-D4": 10.27, "B2GP-PLYP-D3(BJ)": 10.21}, "agreement": "They agree on its sign, and span 0.14 eV (1% of ωB97M-V's).", "of_which_eV": {"zero-point": -0.03, "spin–orbit": -0.16}, "dissociation_energy_of_FeBr2(CO)4⁺_into_these_in_ωB97M-V_eV": 1.42}, {"dissociative ionisation": "e⁻ + FeBr2(CO)4 → FeBr(CO)4 + Br⁺ + 2 e⁻", "eV": {"ωB97M-V": 13.92, "PBE0-D3(BJ)": 13.74, "r²SCAN-D4": 13.75, "B2GP-PLYP-D3(BJ)": 13.0}, "agreement": "They agree on its sign, and span 0.92 eV (7% of ωB97M-V's).", "of_which_eV": {"zero-point": -0.06, "spin–orbit": -0.2}, "dissociation_energy_of_FeBr2(CO)4⁺_into_these_in_ωB97M-V_eV": 5.22}, {"dissociative attachment": "e⁻ + FeBr2(CO)4 → FeBr(CO)4⁻ + Br", "eV": {"ωB97M-V": -0.11, "PBE0-D3(BJ)": -0.53, "r²SCAN-D4": -0.94, "B2GP-PLYP-D3(BJ)": -2.59}, "agreement": "They agree on its sign, and span 2.48 eV (2255% of ωB97M-V's).", "of_which_eV": {"zero-point": -0.05, "spin–orbit": -0.15}, "dissociation_energy_of_FeBr2(CO)4⁻_into_these_in_ωB97M-V_eV": 2.1}, {"dissociative attachment": "e⁻ + FeBr2(CO)4 → FeBr(CO)4 + Br⁻", "eV": {"ωB97M-V": -1.02, "PBE0-D3(BJ)": -1.27, "r²SCAN-D4": -1.39, "B2GP-PLYP-D3(BJ)": -1.91}, "agreement": "They agree on its sign, and span 0.89 eV (87% of ωB97M-V's).", "of_which_eV": {"zero-point": -0.06, "spin–orbit": 0.0}, "dissociation_energy_of_FeBr2(CO)4⁻_into_these_in_ωB97M-V_eV": 1.2}, {"ion pair": "e⁻ + FeBr2(CO)4 → FeBr(CO)4⁺ + Br⁻ + e⁻", "eV": {"ωB97M-V": 6.9, "PBE0-D3(BJ)": 6.93, "r²SCAN-D4": 6.95, "B2GP-PLYP-D3(BJ)": 6.98}, "agreement": "They agree on its sign, and span 0.08 eV (1% of ωB97M-V's).", "of_which_eV": {"zero-point": -0.03, "spin–orbit": 0.0}}]}, {"parts": [{"species": "FeBr2(CO)3", "name": "dibromotricarbonyliron", "spins": {"FeBr2(CO)3": "quintet"}, "notes": ["Its ions weren't calculated here."]}, {"species": "CO", "name": "carbon monoxide", "spins": {"CO": "singlet", "CO⁺": "doublet"}, "in_ωB97M-V_eV": {"adiabatic ionisation energy": 14.21}, "notes": ["No form of CO⁻ was found that holds its electron and lies less than 1 eV above CO, in ωB97X-D3(BJ) and without zero-point energy."]}], "thresholds": [{"bond dissociation energy at 0 K": "FeBr2(CO)4 → FeBr2(CO)3 + CO", "eV": {"ωB97M-V": 0.7, "PBE0-D3(BJ)": 0.97, "r²SCAN-D4": 1.89, "B2GP-PLYP-D3(BJ)": 1.18}, "agreement": "They agree on its sign, and span 1.19 eV (170% of ωB97M-V's).", "of_which_eV": {"zero-point": -0.25, "spin–orbit": 0.0}}, {"dissociative ionisation": "e⁻ + FeBr2(CO)4 → FeBr2(CO)3 + CO⁺ + 2 e⁻", "eV": {"ωB97M-V": 14.92, "PBE0-D3(BJ)": 14.95, "r²SCAN-D4": 15.73, "B2GP-PLYP-D3(BJ)": 15.2}, "agreement": "They agree on its sign, and span 0.81 eV (5% of ωB97M-V's).", "of_which_eV": {"zero-point": -0.24, "spin–orbit": 0.0}, "dissociation_energy_of_FeBr2(CO)4⁺_into_these_in_ωB97M-V_eV": 6.21}]}], "notes": ["Some or all of the channels that give an ion of FeBr2(CO)3 are missing here, and they may need much less than those given."]}, "structures": [{"species": "FeBr2(CO)4", "spin": "singlet", "spins_relaxed": ["singlet", "triplet", "quintet"], "electronic_energies_of_other_low_spins_over_this_one_eV": {"quintet": {"ωB97M-V": 0.68, "PBE0-D3(BJ)": 0.91, "r²SCAN-D4": 1.82, "B2GP-PLYP-D3(BJ)": 1.13}}, "starts_relaxed": {"by the learned potential": 42, "by DFT": 4}, "in_ωB97X-D3(BJ)": {"parts": [{"part": "Fe", "count": 1, "Hirshfeld_charge_e": -0.03}, {"part": "Br", "count": 2, "distances_Å": {"Fe–Br": 2.404}, "Hirshfeld_charge_e": -0.23}, {"part": "CO", "count": 4, "distances_Å": {"Fe–C": 1.87}, "Hirshfeld_charge_e": 0.12}], "angles_degrees": {"Br–Fe–Br": [180], "Br–Fe–C": [90], "C–Fe–C": [90, 180]}, "zero_point_energy_eV": 0.994, "atoms_Å": "Fe 0.000 0.000 0.000; Br -0.475 -0.139 2.352; Br 0.473 0.139 -2.353; C 0.294 -1.846 -0.047; O 0.469 -2.956 -0.075; C 1.809 0.280 0.381; O 2.897 0.447 0.610; C -1.809 -0.280 -0.381; O -2.897 -0.448 -0.609; C -0.294 1.846 0.047; O -0.469 2.956 0.075"}}, {"species": "FeBr2(CO)4⁺", "spin": "doublet", "⟨S²⟩_in_ωB97M-V": 0.75, "spins_relaxed": ["doublet", "quartet", "sextet"], "electronic_energies_of_other_low_spins_over_this_one_eV": {"quartet": {"ωB97M-V": 0.6, "PBE0-D3(BJ)": 0.55, "r²SCAN-D4": 0.98, "B2GP-PLYP-D3(BJ)": 0.83}}, "starts_relaxed": {"by the learned potential": 48, "by DFT": 6}, "in_ωB97X-D3(BJ)": {"parts": [{"part": "Fe", "count": 1, "Hirshfeld_charge_e": 0.03, "Hirshfeld_spin": 0.01}, {"part": "Br", "count": 2, "distances_Å": {"Fe–Br": 2.405}, "Hirshfeld_charge_e": 0.1, "Hirshfeld_spin": 0.49}, {"part": "CO", "count": 2, "distances_Å": {"Fe–C": 1.862}, "Hirshfeld_charge_e": 0.2, "Hirshfeld_spin": 0.01}, {"part": "CO", "count": 2, "distances_Å": {"Fe–C": 1.905}, "Hirshfeld_charge_e": 0.19, "Hirshfeld_spin": 0.0}], "angles_degrees": {"Br–Fe–Br": [70], "Br–Fe–C": [87, 97, 167], "C–Fe–C": [92, 97, 173]}, "zero_point_energy_eV": 1.001, "atoms_Å": "Fe 0.000 0.000 0.000; Br 0.599 -0.778 -2.196; Br 0.062 -2.404 -0.023; C 0.060 1.820 -0.391; O 0.104 2.907 -0.659; C -1.819 -0.133 -0.552; O -2.875 -0.245 -0.901; C 1.857 -0.047 0.424; O 2.951 -0.111 0.648; C -0.479 0.184 1.790; O -0.766 0.257 2.871"}}, {"species": "FeBr2(CO)4⁻", "spin": "doublet", "⟨S²⟩_in_ωB97M-V": 0.78, "spins_relaxed": ["doublet", "quartet"], "starts_relaxed": {"by the learned potential": 32, "by DFT": 5}, "in_ωB97X-D3(BJ)": {"parts": [{"part": "Fe", "count": 1, "Hirshfeld_charge_e": -0.08, "Hirshfeld_spin": 0.98}, {"part": "Br", "count": 2, "distances_Å": {"Fe–Br": 2.795}, "Hirshfeld_charge_e": -0.51, "Hirshfeld_spin": 0.08}, {"part": "CO", "count": 4, "distances_Å": {"Fe–C": 1.854}, "Hirshfeld_charge_e": 0.02, "Hirshfeld_spin": -0.04}], "angles_degrees": {"Br–Fe–Br": [180], "Br–Fe–C": [89, 90, 91], "C–Fe–C": [90, 179]}, "zero_point_energy_eV": 0.958, "atoms_Å": "Fe 0.000 0.000 0.000; Br -0.742 -0.240 2.684; Br 0.739 0.242 -2.687; C 0.228 -1.836 -0.119; O 0.370 -2.957 -0.197; C 1.771 0.185 0.516; O 2.852 0.300 0.835; C -1.779 -0.189 -0.490; O -2.867 -0.306 -0.785; C -0.220 1.839 0.093; O -0.354 2.963 0.148"}}], "notes_on_the_results": {"doubts": ["ωB97M-V lies 0.42 eV outside the other functionals' range for e⁻ + FeBr2(CO)4 → FeBr(CO)4⁻ + Br, so the main value is unsure. In smaller compounds of transition metals where it did so, CCSD(T) usually lay towards the others.", "The double hybrid lies 1.65 eV outside the other functionals' range for e⁻ + FeBr2(CO)4 → FeBr(CO)4⁻ + Br (and over 0.6 eV for 2 more thresholds). Either side may be wrong, as where one determinant describes a species badly.", "The quintet of FeBr(CO)4⁺ lies too close to its singlet to be sure of its spin.", "The methods disagree on the spin of FeBr2(CO)3: the triplet is lower in PBE0-D3(BJ) and r²SCAN-D4, by up to 0.52 eV. The relaxed FeBr2(CO)3 is taken as the quintet in every method.", "The methods disagree on the spin of FeBr2(CO)3: the singlet is lower in r²SCAN-D4, by up to 0.76 eV. The relaxed FeBr2(CO)3 is taken as the quintet in every method.", "In the reference determinant of B2GP-PLYP-D3(BJ), FeBr2(CO)4⁻ at the neutral's structure is a mixture of spins (⟨S²⟩ is 0.90, against 0.75 for a pure doublet), which makes B2GP-PLYP-D3(BJ) less sure."]}, "run_times": ["search over shapes, conformers and spins, with the learned potential OrbMol-v2, 3 runs (9 to 11 atoms): 35 to 61 s each on 4 vCPUs (AMD EPYC).", "ωB97X-D3(BJ) relaxations of a neutral species, with its vibrations, and its single points in four functionals and with spin–orbit coupling, and its ions at that structure, its Hartree–Fock orbitals and its dipole in small fields, in PySCF (11 atoms): 5,728 s on 16 vCPUs (AMD EPYC).", "search over the ions' shapes, conformers and spins, with the learned potential OrbMol-v2, 2 runs (10 to 11 atoms): 69 to 108 s each on 4 vCPUs (AMD EPYC).", "ωB97X-D3(BJ) relaxations of a cation, with its vibrations, and its single points in four functionals and with spin–orbit coupling, in PySCF (11 atoms): 4,958 s on 16 vCPUs (AMD EPYC).", "ωB97X-D3(BJ) relaxations of an anion, with its vibrations, and its single points in four functionals and with spin–orbit coupling, in PySCF (11 atoms): 6,930 s on 16 vCPUs (AMD EPYC).", "ωB97X-D3(BJ) relaxations of a cation, with a single point in ωB97M-V, in PySCF (11 atoms): 285 s on 8 vCPUs (AMD EPYC).", "ωB97X-D3(BJ) relaxations of an anion, with a single point in ωB97M-V, in PySCF (11 atoms): 877 s on 8 vCPUs (AMD EPYC).", "ωB97X-D3(BJ) relaxations of a neutral species, with its vibrations, and its single points in four functionals and with spin–orbit coupling, and its ions at that structure, its Hartree–Fock orbitals and its dipole in small fields, in PySCF (10 atoms): 4,267 s on 8 vCPUs (AMD EPYC).", "ωB97X-D3(BJ) relaxations of a cation, with its vibrations, and its single points in four functionals and with spin–orbit coupling, in PySCF (10 atoms): 4,921 s on 8 vCPUs (AMD EPYC).", "ωB97X-D3(BJ) relaxations of an anion, with its vibrations, and its single points in four functionals and with spin–orbit coupling, in PySCF (10 atoms): 3,367 s on 8 vCPUs (AMD EPYC).", "ωB97X-D3(BJ) relaxations of a neutral species, with its vibrations, and its single points in four functionals and with spin–orbit coupling, and its ions at that structure, its Hartree–Fock orbitals and its dipole in small fields, in PySCF, 2 runs (1 to 2 atoms): 18 to 21 s each on 4 vCPUs (AMD EPYC).", "ωB97X-D3(BJ) relaxations of a cation, with its vibrations, and its single points in four functionals and with spin–orbit coupling, in PySCF, 2 runs (1 to 2 atoms): 17 to 26 s each on 4 vCPUs (AMD EPYC).", "ωB97X-D3(BJ) relaxations of an anion, with its vibrations, and its single points in four functionals and with spin–orbit coupling, in PySCF (1 atoms): 22 s on 4 vCPUs (AMD EPYC).", "ωB97X-D3(BJ) relaxations of a neutral species, with its vibrations, and its single points in four functionals and with spin–orbit coupling, in PySCF (9 atoms): 3,898 s on 8 vCPUs (AMD EPYC).", "ωB97X-D3(BJ) relaxations of an anion, in PySCF (2 atoms): 14 s on 4 vCPUs (AMD EPYC)."]}